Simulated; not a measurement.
{"formula": "Ba3TeS2", "space_group": "P-3m1", "property": "Seebeck coefficient against doping and temperature", "of": {"carriers": "holes"}, "method": {"name": "Boltzmann equation at a constant relaxation time, on HSE06's bands with spin–orbit coupling, as our own script fitted them to its levels and r²SCAN's", "program": "The DFT code and BoltzTraP2 26.3.1", "known_error": "In our only tests with gaps over 1 eV in r²SCAN, on three oxides and TiCoSb, whose gaps reach 2.2 eV, it fell short of all 14 measured coefficients, typically by a third. Our checks add no k-points between the lines that a note describes, so a value can occasionally be off by several times what they show, above all where many bands cross near an edge, as in a supercell."}, "notes": ["Each mass is that of one parabolic band with as many holes and the same conductivity or Seebeck coefficient.", "While one sign of carrier conducts, the coefficient depends on how the relaxation time changes with energy, and not on its length. The second set of values has scattering in proportion to the density of states, which in doped crystals missed measurements by more, nearly always falling short, and sometimes had the wrong sign.", "Doping only moves the Fermi level in the static crystal's bands, which is crude at 10²¹ per cm³. Phonon drag and polarons are left out, and whether the crystal can be so doped or so heated isn't calculated.", "The remaining notes are on the crystal's structure and ground state.", "The gap in r²SCAN+rVV10 is typically 20 to 30% too narrow, by our tests.", "With spin–orbit coupling a gap in r²SCAN+rVV10 is usually too narrow, so it needn't be nearer the real one than the gap without."], "caution": "Some of these results are doubtful; see the notes after them.", "structure": {"cell": {"a": 4.654, "c": 11.467}, "sites": [["Ba", "1a", 0, 0, 0], ["Ba", "2d", "1/3", "2/3", 0.3124], ["Te", "1b", 0, 0, 0.5], ["S", "2d", "1/3", "2/3", 0.8436]], "relaxed_in": "r²SCAN+rVV10", "starting_structure": "a calculated one from the Open Quantum Materials Database"}, "values": {"net_doping_per_cm3": [1e+18, 1e+19, 1e+20, 1e+21], "seebeck_coefficient_microvolt_per_K": {"300 K": [474, 280, 114, 25], "600 K": [568, 371, 183, 68], "900 K": [629, 432, 241, 110]}, "seebeck_coefficient_with_scattering_by_density_of_states_microvolt_per_K": {"300 K": [405, 213, 68, -10], "600 K": [506, 310, 129, 0], "900 K": [563, 365, 175, 26]}, "seebeck_coefficient_by_axis_microvolt_per_K": {"a": {"300 K": [478, 285, 118, 25], "600 K": [571, 374, 185, 67], "900 K": [631, 434, 242, 110]}, "c": {"300 K": [416, 219, 29, 65], "600 K": [495, 297, 112, 111], "900 K": [572, 375, 194, 126]}}, "conductivity_over_relaxation_time_1e18_per_ohm_m_s": {"300 K": [0.033, 0.32, 2.6, 12], "600 K": [0.024, 0.24, 2.1, 12], "900 K": [0.019, 0.19, 1.8, 12]}, "conductivity_over_relaxation_time_by_axis_1e18_per_ohm_m_s": {"a": {"300 K": [0.045, 0.44, 3.8, 18], "600 K": [0.035, 0.34, 3.1, 18], "900 K": [0.028, 0.27, 2.6, 17]}, "c": {"300 K": [0.0072, 0.066, 0.3, 0.65], "600 K": [0.003, 0.029, 0.19, 0.74], "900 K": [0.0018, 0.017, 0.14, 0.75]}}, "undoped_seebeck_coefficient_microvolt_per_K": {"900 K": -726}, "undoped_seebeck_coefficient_with_scattering_by_density_of_states_microvolt_per_K": {"900 K": -718}, "undoped_seebeck_coefficient_by_axis_microvolt_per_K": {"a": {"900 K": -542}, "c": {"900 K": -1263}}, "undoped_conductivity_over_relaxation_time_1e18_per_ohm_m_s": {"900 K": 2.5e-05}, "undoped_conductivity_over_relaxation_time_by_axis_1e18_per_ohm_m_s": {"a": {"900 K": 2.8e-05}, "c": {"900 K": 1.9e-05}}, "undoped_carriers_of_each_sign_per_cm3": {"900 K": 300000000000000.0}, "fermi_level_below_the_valence_band_top_eV": {"300 K": [-0.08, -0.02, 0.07, 0.3], "600 K": [-0.22, -0.1, 0.04, 0.28], "900 K": [-0.39, -0.21, -0.02, 0.25]}, "conductivity_mass_in_electron_masses": {"300 K": [0.87, 0.89, 1.1, 2.4], "600 K": [1.2, 1.2, 1.3, 2.4], "900 K": [1.5, 1.5, 1.6, 2.4]}, "seebeck_mass_in_electron_masses": {"300 K": [0.86, 0.87, 0.91, 0.85], "600 K": [0.89, 0.89, 0.89, 1.2], "900 K": [0.96, 0.96, 0.97, 1.4]}, "highest_power_factor_over_relaxation_time_1e10_W_per_m_K2_s": {"300 K": 3.6, "600 K": 7.2, "900 K": 14}, "doping_at_that_power_factor_per_cm3": {"300 K": 6e+19, "600 K": 1e+20, "900 K": 1e+21}, "seebeck_coefficient_at_that_power_factor_microvolt_per_K": {"300 K": 151, "600 K": 169, "900 K": 110}, "gap_of_these_bands_eV": 2.03}, "ground_state": {"method": "r²SCAN+rVV10", "program": "dft", "energy_above_hull_meV_per_atom": 27, "magnetic_order": "none"}, "notes_on_the_results": {"notes": ["The bands are r²SCAN's, corrected by a fit to HSE06's own levels at 48 k-points. Near the edges the fit misses a point that is left out of it by about 1 meV, on average.", "The bands have a gap of 2.03 eV, against a gap of 1.65 eV in r²SCAN with spin–orbit coupling.", "Within 0.3 eV of their top, the valence bands have maxima at Γ (one valley).", "The sums count the calculated bands' states within 1.2 eV of the band edges, with BoltzTraP2's limit on the Fermi function's argument (fd._FD_XMAX) set to 60. For the second set, our script finds the mean squared velocity at each energy in bins of 0.005 meV, on up to eight randomly shifted k-meshes.", "BoltzTraP2 interpolated the bands from 474 k-points that symmetry leaves distinct, and misses further points near the edges by about 1 meV. The crystal's lattice planes lie up to 11.5 Å apart, so each k-point near a band edge was put on a line of 12 across the zone, at right angles to those planes. As a check, the sums were repeated with lines of half as many, and with a Fourier series that is smoother from one line to the next, each time with other random shifts. That changes the given tables of Seebeck coefficients and conductivities by 1% or less, with a coefficient's size taken as at least 86 μV/K and at most 500.", "The undoped values hang on the gap, and the coefficient above all on the assumption that electrons and holes have the same relaxation time. At 900 K they hold only for a perfect crystal, since a real one's defects can outnumber so few carriers. At 300 and 600 K so few carriers cross the gap that they aren't given.", "The values without an axis are for grains of all orientations side by side. It can conduct under 5% as well along c as it does at best, so the coefficient there is of little use.", "The highest power factor is sought among the dopings of 10¹⁷ to 10²¹ per cm³ that give the coefficient the carriers' own sign, and leave the Fermi level within 0.5 eV of the gap. At 900 K it is still rising at one of those limits."]}, "run_times": {"this_property": ["r²SCAN single point, 2 runs (6 atoms): 5 s (50 k-points) and 10 s (243 k-points) on 4 vCPUs (AMD EPYC).", "r²SCAN single point with band energies, 2 runs (6 atoms, 50 k-points): 8 s (bands at 20 k-points) and 10 s (bands at 52 k-points) on 4 vCPUs (AMD EPYC).", "r²SCAN+SOC single point with band energies, 3 runs (6 atoms, 50 k-points): from 7 s (bands at 31 k-points) to 37 s (bands at 83 k-points) on 16 vCPUs (Intel Xeon), summing to 56 s.", "r²SCAN+SOC single point with band energies (6 atoms, 50 k-points, bands at 7 k-points): 15 s on 4 vCPUs (Intel Xeon).", "Gaussian-process model of a hybrid's correction to the bands, 3 runs: 1 s each on 4 vCPUs (Intel Xeon), summing to 3 s.", "HSE06+SOC single point with band energies, 2 runs (6 atoms, 36 k-points, light settings): 1.9 min (bands at 18 k-points) and 3.3 min (bands at 23 k-points) on 16 vCPUs (Intel Xeon).", "r²SCAN+SOC single point with band energies, 2 runs (6 atoms, 50 k-points, bands at 148 k-points): 53 to 69 s each on 16 vCPUs (Intel Xeon).", "BoltzTraP2, band interpolation and Boltzmann transport, 3 runs (6 atoms, 5 bands): from 8 s (474 irreducible k-points) to 12 s (366 irreducible k-points) on 4 vCPUs (AMD EPYC), summing to 32 s.", "BoltzTraP2, band interpolation and search for valleys (6 atoms, 5 bands, 184 irreducible k-points): 4 s on 4 vCPUs (AMD EPYC).", "Together these used 2.3 vCPU-hours."]}}